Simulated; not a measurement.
{"formula": "Sr2ZnP2", "space_group": "Ibam", "property": "point defect", "of": {"defect": "Sr vacancy"}, "method": {"name": "r²SCAN+rVV10 supercell at one k-point, searched from several starting structures in PBEsol, corrected for its size, and set against HSE06's band edges", "program": "VASP 6.6.1, with our DFT code for the band edges and the permittivity, and pydefect 0.10.1 for the correction"}, "notes": ["Charges from +4 to −2 were calculated, in a supercell of 50 atoms whose images lie 11.6 Å apart. There, at one mean-value k-point, away from Γ, VASP relaxed 33 defect structures with PBEsol, and then, with r²SCAN+rVV10, the best at each charge that the defect held. A relaxation stops, often at its first step in the second functional, once it is predicted to gain under 4 meV more in the first or 8 meV in the second, and that gain is counted. One that runs out of steps may have up to 50 meV left. The size correction (after Kumagai and Oba) uses a static permittivity of 14 to 21 by axis."], "caution": "Some of these results are doubtful; see the notes after them.", "values": {"host_band_gap_eV": 1.4, "stable_charges": [2, 0, -2], "transition_levels": [{"charges": "+2/0", "above_valence_band_eV": 0.17, "below_conduction_band_eV": 1.23}, {"charges": "0/-2", "above_valence_band_eV": 0.29, "below_conduction_band_eV": 1.11}], "formation_energy_with_fermi_level_at_valence_band_top_eV": {"+2": 1.85, "+1": 2.52, "0": 2.19, "-2": 2.77}, "formation_energy_with_fermi_level_in_mid_gap_eV": 1.37, "growth_for_these_energies": {"favours_the_defect": "most", "chemical_potentials_from_elements_at_0_K_eV": {"Sr": -1.98}, "in_equilibrium_with": ["solid Sr₃Zn₂P₄ from Alexandria"]}, "opposite_growth": {"chemical_potentials_from_elements_at_0_K_eV": {"Sr": -0.9}, "in_equilibrium_with": ["solid Sr₄Zn₅₁ from the Materials Project", "solid Sr₃P₂ from the Materials Project"], "adds_to_formation_energy_eV": 1.07}}, "structure": {"cell": {"a": 6.443, "b": 12.456, "c": 6.173}, "sites": [["Sr", "8j", 0.1912, 0.3594, 0], ["Zn", "4a", 0, 0, 0.25], ["P", "8j", 0.2089, 0.1109, 0]], "relaxed_in": "r²SCAN+rVV10", "starting_structure": "a calculated one from the Open Quantum Materials Database"}, "ground_state": {"method": "r²SCAN+rVV10", "program": "our DFT code", "energy_above_hull_meV_per_atom": 0, "magnetic_order": "none"}, "notes_on_the_results": {"notes": ["Aligned by the mean electrostatic potential, HSE06's valence-band top lies 0.27 eV below r²SCAN+rVV10's, and its conduction-band bottom 0.14 eV above r²SCAN+rVV10's, whose gap is 0.99 eV with the supercell's settings. Unless it is said below, a deep level stays put while those edges move, so its depth changes by that edge's shift.", "The level (+2/0) takes more than one electron at once (negative U), and there the charge +1 lies 0.50 eV higher. The level (0/−2) takes more than one electron at once (negative U), and there the charge −1 lies 0.20 eV higher by a hydrogen-like estimate.", "At a charge of −2, its 2 nearest Zn (at first 3.07 Å away) move about 0.7 Å inwards, and its 6 nearest P (at first 3.10 to 3.36 Å away) move by up to 0.2 Å outwards. At a charge of 0, one P atom nearby moves 2.7 Å, into the empty site, and then has 1 P at 2.27 Å and 2 Zn at 2.54 to 2.62 Å. At a charge of +2, one P atom nearby moves 3.0 Å, into the empty site, and then has 2 P at 2.30 to 2.33 Å and 1 Zn at 2.51 Å.", "At a charge of +2 the defect can capture an electron from the conduction-band bottom, which frees 0.73 eV. Its luminescence isn't settled, since with the atoms held the charge of +1 didn't stay on the defect, so these numbers are only for information. The atoms then move, by 3.9 amu^½ Å in mass-weighted distance, and give 0.33 eV to phonons, so the emission peaks at 0.41 eV. Of that relaxation, 0.08 eV is the correction for the cell's size, mostly for the ions' polarisation beyond it. The motion and its forces are only those within the cell. By the forces that set off that motion, the phonons' mean energy is 21 meV, and so the Huang–Rhys factor is 16. That makes the band 0.19 eV wide at half its height in the cold, and 0.31 eV at 300 K. The two states' parabolas cross 0.13 eV up, which is the classical barrier to capture without light. Any error in HSE06's gap passes into these energies. This capture is at the level (+2/+1), 0.66 eV above the valence-band top and 0.73 eV below the conduction-band bottom. That isn't among the levels above, since the state at a charge of +1 misses being stable by 0.50 eV where it comes nearest. In that state, with one unpaired electron and 53% of the atoms' spin on three P and two Zn, one P atom nearby moves 3.0 Å, into the empty site, and then has 2 P at 2.30 to 2.35 Å and 1 Zn at 2.51 Å.", "At a charge of 0 or above, the vacancy's holes can bond the anions around it in many ways. So further starting structures brought those anions together, or moved one towards the empty site. The most promising new structures, if any, were also relaxed in r²SCAN+rVV10, and count where it finds them clearly lower. A still lower one isn't ruled out. That near the valence-band top, and at so high a charge, (+2/0) may not lie in the gap at all, given the error of the correction for the cell's size.", "With the Fermi level at the valence-band top, the formation energy is 3.21 eV at a charge of +4 and 3.17 eV at +3. By these runs those charges are never stable, and in a larger cell the defect may not keep them.", "With the Fermi level less than 0.01 eV below the conduction-band bottom its energy is below zero, so it would form until it had pushed the Fermi level back.", "The level (+2/0) lies inside r²SCAN's own valence band, and would leave the gap if it moved with that edge to HSE06's. At a charge of 0 and +2 it has in effect become P on Sr's site beside a vacancy of P. No barrier to that change was calculated, so a plain vacancy may persist, with other levels. Only the nearest neighbours are listed, so longer bonds may be left out.", "The remaining notes are on the crystal's structure and ground state.", "At its size, the gap in r²SCAN+rVV10 is typically 20 to 40% too narrow, by our tests, and can be under half the real one."], "on_the_method": {"known_error": "This sort of defect wasn't checked systematically, but donors' levels deeper than 0.1 eV were 0.4 eV from measured ones on average, and anion vacancies' 0.6 eV; formation energies were 0.5 eV off for Schottky and Frenkel pairs, nearly all in halides, and a like calculation of neutral oxygen vacancies was 0.8 eV off."}}, "run_times": {"this_property": ["Our DFT code, r²SCAN single point, 2 runs (10 atoms): 10 s (36 k-points) and 14 s (147 k-points) on 4 vCPUs (AMD EPYC).", "Our DFT code, r²SCAN single point with band energies, 2 runs (10 atoms, 36 k-points): 8 s (bands at 8 k-points) and 21 s (bands at 63 k-points) on 4 vCPUs (AMD EPYC).", "Our DFT code, HSE06 single point with band energies (10 atoms, 75 k-points, bands at 1 k-point): 2.1 min on 16 vCPUs (Intel Xeon).", "Our DFT code, r²SCAN single point with band energies (10 atoms, 75 k-points, bands at 4 k-points): 10 s on 4 vCPUs (Intel Xeon).", "Our DFT code, r²SCAN DFPT Γ-point phonons, permittivity and Born charges with their ground state (10 atoms, 96 k-points, further k-points of its own for the field's response): 40 s on 16 vCPUs (Intel Xeon).", "pydefect, finite-size charge corrections, 32 runs: 1 to 3 s each on 4 vCPUs, summing to 56 s.", "Its runs, timed or not, include those on the perfect crystal, and any on an element, but not those behind its hull of competing phases."]}}